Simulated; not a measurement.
{"formula": "Sr2InGeTe5", "space_group": "Cmc2_1", "property": "relaxed structure and formation energy", "method": {"name": "r²SCAN+rVV10", "program": "dft"}, "notes": ["The values with spin–orbit coupling rest on a further run, with no atom moved. All the others leave it out.", "The hull is built from a list of measured and predicted phases of these elements, in the same method. Most of those were relaxed by a learned potential and then loosely by DFT, which in a few left the potential's cell as it was.", "The states at the Fermi level are averaged over about 0.1 eV.", "A label such as Sr1 counts that element's sites, in the structure's order.", "Our list of phases has no other structure of this formula, so none was compared."], "values": {"formation_energy_eV_per_atom": -0.978, "energy_above_hull_meV_per_atom": 77, "cohesive_energy_eV_per_atom": 3.55, "band_gap_eV": 0.0, "states_at_fermi_level_per_eV_per_atom": 0.31, "unenhanced_sommerfeld_coefficient_mJ_per_K2_per_mol_of_atoms": 0.73, "density_g_per_cm3": 5.62, "volume_Å3_per_atom": 32.83, "magnetic_order": "none", "formation_energy_with_spin_orbit_eV_per_atom": -0.975, "band_gap_with_spin_orbit_eV": 0.0, "states_at_fermi_level_with_spin_orbit_per_eV_per_atom": 0.28, "dimensions_of_bonding": 3, "is_polar": true, "nearest_neighbours_Å": {"Ge–Te": 2.68, "In–Te": 2.75, "Sr–Te": 3.33}, "neighbours": {"Sr1": "8 Te at 3.33 to 3.83 Å", "Sr2": "8 Te at 3.37 to 3.55 Å", "In": "4 Te (1 at 2.75, 2 at 2.77 and 1 at 2.85 Å) [InTe₄ tetrahedron, angles 99 to 113°]", "Ge": "5 Te (1 at 2.68, 2 at 2.93 and 2 at 3.08 Å) [GeTe₅ square pyramid; 1 more Te at 3.68 Å]", "Te1": "2 In at 2.77 Å (106° apart) and 2 Sr at 3.45 and 3.52 Å", "Te2": "2 Ge at 2.93 Å (98° apart) and 3 Sr (1 at 3.34 and 2 at 3.52 Å)", "Te3": "1 In at 2.85 Å, 2 Ge at 3.08 Å and 3 Sr (1 at 3.55 and 2 at 3.83 Å)", "Te4": "1 Ge at 2.68 Å and 4 Sr (2 at 3.33 and 2 at 3.37 Å)", "Te5": "1 In at 2.75 Å and 4 Sr (2 at 3.35 and 2 at 3.38 Å)"}, "shortest_distances_of_other_pairs_Å": {"In–Ge": 3.96}, "lowest_mixture_of_other_formulas": [{"formula": "InGeTe3", "space_group": "P-31m", "share_of_atoms": 0.556, "formation_energy_eV_per_atom": -0.266, "structure_is_by_analogy": true}, {"formula": "SrTe", "space_group": "Fm-3m", "share_of_atoms": 0.444, "formation_energy_eV_per_atom": -2.04, "structure_is_from": "the Materials Project"}], "energy_above_that_mixture_meV_per_atom": 77}, "structure": {"cell": {"a": 4.407, "b": 20.149, "c": 13.308}, "sites": [["Sr", "4a", 0, 0.1093, 0], ["Sr", "4a", 0, 0.124, 0.3731], ["In", "4a", 0, 0.4256, 0.2281], ["Ge", "4a", 0, 0.2304, 0.6559], ["Te", "4a", 0, 0.0504, 0.6076], ["Te", "4a", 0, 0.2751, 0.0112], ["Te", "4a", 0, 0.2958, 0.3131], ["Te", "4a", 0, 0.362, 0.6824], ["Te", "4a", 0, 0.4982, 0.4028]], "relaxed_in": "r²SCAN+rVV10", "before_relaxation": {"source": "a calculated one from the Alexandria database", "space_group": "Cmc2_1", "cell": {"a": 4.474, "b": 20.433, "c": 13.371}, "sites": [["Sr", "4a", 0, 0.1076, 0], ["Sr", "4a", 0, 0.1242, 0.3689], ["In", "4a", 0, 0.4249, 0.2245], ["Ge", "4a", 0, 0.2309, 0.6501], ["Te", "4a", 0, 0.0524, 0.6022], ["Te", "4a", 0, 0.2724, 0.004], ["Te", "4a", 0, 0.2944, 0.3082], ["Te", "4a", 0, 0.3627, 0.68], ["Te", "4a", 0, 0.498, 0.4003]]}}, "notes_on_the_results": {"notes": ["DFT reaches this structure both by itself and after a learned potential has taken the relaxation's first steps. No distortion of lower symmetry was looked for, except any that an order of spins or orbitals brings, so the crystal may be unstable against one.", "Through its 8 Te, Sr1 shares faces with 3 Sr, edges with 3 Sr, 2 In and 3 Ge, and corners with 4 Sr, 2 In and 2 Ge. Through its 8 Te, Sr2 shares faces with 3 Sr, edges with 3 Sr and 3 Ge, and corners with 4 Sr, 5 In and 2 Ge. Through its 4 Te, In shares edges with 2 Sr, and corners with 7 Sr, 2 In (In–Te–In 106°) and 2 Ge. Through its 5 Te, Ge shares edges with 6 Sr and 2 Ge, and corners with 4 Sr and 2 In.", "The formation energy is relative to fcc Sr (ferromagnetic in r²SCAN+rVV10, unlike the real metal; the moments lower that metal by about 8 meV per Sr atom), fcc In, diamond Ge and trigonal Te.", "No lower state came from starting with parallel or opposed spins. The first, coarse run had moments, which died in the relaxation."], "on_the_method": {"known_error": "On compounds with a large volume per atom in our tests, it missed measured formation enthalpies by 0.06 eV per atom and volumes by 1.7% on average. Its competing phases and elements may have used any of our builds. Put on one zero, their energies agreed within 0.13 meV per atom in nine of ten, but about one magnetic run in fifty ended in another state."}}, "run_times": {"relaxation_and_ground_state": ["The learned potential PET-MAD, first guess at the structure, which DFT may not use (18 atoms): 17 s on 4 vCPUs (AMD EPYC).", "r²SCAN+rVV10 single point, 2 runs (18 atoms, 20 k-points, spin-polarised): 1.9 to 2.1 min each on 4 vCPUs (Intel Xeon).", "r²SCAN+rVV10 single point, 10 runs: from 8 s (18 atoms, 81 k-points, light settings) to 81 s (36 atoms, 40 k-points, spin-polarised, light settings) on 16 vCPUs, summing to 5.8 min.", "r²SCAN+rVV10 relaxation, 4 runs (18 atoms): from 30 s (24 k-points, 7 steps) to 2.2 min (81 k-points, spin-polarised, 8 steps) on 16 vCPUs (Intel Xeon), summing to 6.1 min.", "r²SCAN+rVV10 single point with band energies (18 atoms, 80 k-points, bands at 98 k-points): 59 s on 16 vCPUs (Intel Xeon).", "r²SCAN+rVV10 single point with density of states (18 atoms, 60 k-points, 480-point k-mesh for the density of states): 50 s on 16 vCPUs (Intel Xeon).", "r²SCAN+rVV10+SOC single point with density of states (18 atoms, 60 k-points, 480-point k-mesh for the density of states): 2.9 min on 16 vCPUs (Intel Xeon).", "Together these used 4.7 vCPU-hours."]}}